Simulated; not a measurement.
{"material": "amorphous La₄₀Sr₃₆Zr₂₄ oxide", "nominal_atomic_percent": {"La": 16.39, "O": 59.02, "Sr": 14.75, "Zr": 9.84}, "how_its_cells_were_made": "The learned potential PET-MAD-S 1.6 cooled 6 melts of about 100 atoms (starting temperature 3900 to 4500 K) at 85 to 280 K/ps, with its pressure corrected to DFT's, to 45% of their starting temperature, and then to 300 K in a few ps. VASP, in r²SCAN+rVV10 without spin, then relaxed each glass's atoms and volume at 0 K. Springs kept the hot anions from pairing. So fast a quench leaves more disorder than a real glass has, and the composition may really crystallise or unmix.", "cells": 6, "density": {"method": "The volume that VASP's r²SCAN+rVV10 gave after the learned potential's quench.", "known_error": "It was 4% from the measured density (root mean square) in 45 oxide glasses and dense films.", "g_per_cm3": 5.42}, "thermal_conductivity": {"method": "Calculated by the harmonic theory of Allen and Feldman, in r²SCAN+rVV10 without spin, by our plane-wave PAW DFT code. That relaxed each cell's atoms again at its volume, to 0.003 eV/Å, and found its force constants by perturbation theory, at 500 eV and Γ. They were interpolated to 4×4×4 wavevectors, with the long-ranged forces of the Born charges. A mode's diffusivity sums its couplings to the others by the heat flux, and we gave that sum's delta function a Gaussian's standard deviation of 0.8 to 0.88 meV, which is four spacings of the lower half of the modes. The modes have Bose–Einstein statistics, and the structure is frozen at every temperature. Anharmonicity, the long free paths of sound waves, any electrons' heat and a film's interfaces are left out.", "known_error": "It usually reads low, and it failed its check on films. For about 55 bulk oxide glasses at room temperature, it gave a median 0.8 of the measured value, and 0.65 to 1.1 for eight in ten. About a quarter of those were measured as diffusivities, which we multiplied by our own heat capacities. For 19 oxide and nitride films the median was 0.8 too, but that range was 0.5 to 1.6, and it predicted the changes between one laboratory's films no better than assuming none. In–Zn and In–Ga–Zn oxides read 0.45 to 0.75, and no oxide of Hf or Zr could be checked. Other temperatures are nearly unchecked, and the cold values can be much lower still, as Si₃N₄'s was at 100 K.", "numerical_tests": "In tests on three to fourteen oxide cells each, other k-points, a higher cutoff or HSE06 moved the value at 300 K by under 2%. Twice the atoms moved Al₂O₃'s by 2%, and SiO₂'s by −1 ± 8%. VASP's force constants, with our own sum, agreed within 3% in two cells.", "cautions": ["Some of these results are doubtful; see the notes after them."], "at_300_k_w_per_m_k": 0.724, "its_standard_error_over_the_cells": 0.01, "by_cell_at_300_k_w_per_m_k": {"1": 0.754, "2": 0.726, "3": 0.68, "4": 0.766, "5": 0.711, "6": 0.708}, "thermal_diffusivity_at_300_k_mm2_per_s": 0.345, "by_temperature_w_per_m_k": {"100 K": 0.426, "150 K": 0.553, "200 K": 0.635, "250 K": 0.689, "300 K": 0.724, "400 K": 0.766, "500 K": 0.787, "600 K": 0.8}, "notes_on_the_results": {"cautions": ["In cells 1 and 5, the Bragg reflections are near or over our limit for a glass, so there may be some crystalline order."]}}, "minimum_thermal_conductivity": {"method": "Cahill and Pohl's formula, for comparison, with the speeds of sound from Voigt's averages of VASP's r²SCAN+rVV10 elastic constants. For those a learned potential proposed how the ions follow a strain.", "known_error": "For about 75 oxides and nitrides, the value at 300 K was a median 1.0 times the measured one, and 0.7 to 1.6 for eight in ten. Such cells' Young's moduli average about a fifth under the measured ones, so the speeds are probably a tenth low.", "longitudinal_and_transverse_speeds_km_per_s": [4.64, 2.35], "at_300_k_w_per_m_k": 0.74, "at_high_temperature_w_per_m_k": 0.8}, "thermodynamics": {"method": "Our harmonic sums over the same r²SCAN+rVV10 modes of our DFT code, at constant volume.", "known_error": "They weren't checked against measurements. They leave out anharmonicity, expansion, the glass transition and the configurational entropy.", "heat_capacity_j_per_g_k": {"100 K": 0.193, "150 K": 0.273, "200 K": 0.327, "250 K": 0.363, "300 K": 0.387, "400 K": 0.415, "500 K": 0.43, "600 K": 0.439}, "vibrational_entropy_at_300_k_j_per_k_and_mole_of_atoms": 25.3, "zero_point_energy_mev_per_atom": 52.0}, "vibrations": {"method": "Our sums over the same harmonic r²SCAN+rVV10 modes and Allen–Feldman diffusivities of our DFT code, with the cells pooled. A participation ratio is 1 where all atoms share a mode's energy equally.", "known_error": "They weren't checked against measurements. In four cells of various glasses, VASP's wavenumbers agreed within about 5 cm⁻¹ (root mean square). So small a cell describes the lowest band poorly, and overstates a localised mode's participation ratio.", "columns": ["per cent of the modes", "their mean diffusivity in mm²/s", "per cent of the conductivity at 300 K", "their mean participation ratio at Γ", "per cent of the infrared intensity at Γ, by the Born charges of every cell"], "by_wavenumber_per_cm": {"0 to 50": [3.1, 0.756, 8.0, 0.24, 0.4], "50 to 100": [11.2, 0.508, 19.4, 0.27, 1.6], "100 to 150": [13.2, 0.433, 19.1, 0.31, 3.7], "150 to 200": [11.4, 0.329, 12.2, 0.38, 7.9], "200 to 250": [10.1, 0.234, 7.4, 0.39, 12.2], "250 to 300": [9.9, 0.243, 7.2, 0.34, 18.0], "300 to 350": [9.5, 0.268, 7.2, 0.33, 20.2], "350 to 400": [8.2, 0.278, 6.1, 0.31, 12.9], "400 to 450": [6.4, 0.268, 4.2, 0.27, 6.0], "450 to 500": [5.1, 0.282, 3.3, 0.26, 6.2], "500 to 550": [4.6, 0.31, 3.0, 0.27, 5.4], "550 to 600": [2.8, 0.329, 1.8, 0.24, 2.1], "600 to 650": [2.0, 0.27, 0.9, 0.14, 1.9], "650 to 700": [1.8, 0.073, 0.2, 0.08, 0.9], "700 to 750": [0.7, 0.034, 0.0, 0.05, 0.4], "750 to 800": [0.1, 0.009, 0.0, 0.03, 0.1]}}, "dielectric_response": {"method": "Perturbation theory in r²SCAN+rVV10 by our DFT code, on a shifted 2×2×2 mesh, with the ions' part from the harmonic modes at Γ. One soft mode can dominate that part in a cell, so these are medians over every cell.", "known_error": "These weren't themselves checked against measurements. In 356 oxide cells both constants were a median 2% above those of a method in VASP, whose static constant erred by about 25% against measured oxides. That one was 1.6 to 1.8 times too high for five of nine films with much La or Zr, and only 0.4 to 0.6 of the four highest measured constants, those of Nb₂O₅, SrTa₂O₆, LaLuO₃ and a bismuth borate.", "electronic_dielectric_constant": 3.94, "static_dielectric_constant": 22.1, "mean_born_charges_e": {"La": 4.0, "O": -2.49, "Sr": 2.48, "Zr": 4.57}}, "notes_on_the_results": {"remarks": ["1 of the 6 melts showed Bragg peaks at first, and ended amorphous only when cooled again, faster."]}, "run_times": ["r²SCAN+rVV10 relaxation, perturbation theory with a field and Allen–Feldman sums in our DFT code, 6 runs (97 to 105 atoms): 665 to 899 s each on 16 vCPUs (AMD EPYC)."]}